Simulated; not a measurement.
{"formula": "Zn2Mn(PO4)2", "space_group": "P2_1/c", "property": "phonon spectrum", "method": {"name": "harmonic phonons by finite displacements in r²SCAN+U", "program": "The DFT code for the forces and phonopy 4.13 for the dynamical matrices, with our own scripts for the force constants, their interpolation and the sums", "known_error": "In our tests of r²SCAN on magnetic insulators, mostly with a U, the highest optical frequency at Γ, without any longitudinal shift, was typically 1% from the measured one and at worst 35% (17 crystals), and the entropy, which lacks the spins' part, up to 22% too low (4). Those tests had phonopy's usual interpolation, and not this one, which hasn't been tested against measurement. It's least sure for the softest sound waves, which it can make too stiff or too soft, and so for the displacements, above all in layers, chains or molecules."}, "notes": ["The force constants are from frozen waves at 8 distinct wavevectors, on a superlattice that is at least 10 Å across.", "The LO–TO splitting is from Born charges and ε∞ found by perturbation theory with PBEsol+U, on the crystal as relaxed in PBEsol+U, with a U of 3.9 eV on Mn, so the longitudinal modes and the highest frequency are less sure than the rest.", "The optical frequencies at Γ are without the shift of the longitudinal modes.", "The sums over the modes are given whether or not the crystal survives to each temperature, and leave out anharmonicity, thermal expansion and the spins' part.", "An instability between the calculated wavevectors could be missed, as could a weak one to a uniform strain.", "The Debye temperature is that of a Debye spectrum with the same mean frequency, and can lie far from the usual one, which rests on the sound waves.", "Wavevectors q are in the reciprocal axes of the conventional cell.", "The remaining notes are on the crystal's structure and ground state.", "In our tests on oxides of divalent Mn or Ni, the gap in r²SCAN with a U was mostly too narrow, by up to 1.8 eV.", "r²SCAN+U can choose the wrong magnetic order, or give one to a crystal that really has none."], "values": {"has_imaginary_modes": false, "highest_frequency_cm-1": 1166, "optical_frequencies_at_gamma_cm-1": [64, 84, 86, 92, 98, 104, 104, 109, 119, 122, 138, 145, 145, 149, 157, 164, 171, 175, 178, 188, 203, 208, 210, 219, 229, 239, 245, 248, 259, 263, 266, 279, 299, 308, 310, 331, 332, 336, 350, 423, 432, 434, 436, 480, 497, 498, 508, 550, 554, 557, 557, 585, 592, 598, 601, 609, 613, 621, 630, 946, 949, 951, 965, 968, 990, 1009, 1021, 1023, 1034, 1042, 1071, 1086, 1091, 1092, 1119], "highest_longitudinal_frequency_at_gamma_cm-1": 1166, "frequencies_at_zone_boundary_cm-1": {"q = (1/2, 0, 0)": [36, 47, 81, 83, 86, 98, 111, 113, 117, 120, 121, 131, 136, 140, 150, 156, 157, 164, 177, 178, 179, 187, 188, 198, 206, 214, 221, 223, 238, 242, 244, 245, 246, 268, 285, 307, 311, 312, 327, 339, 346, 356, 415, 431, 453, 455, 481, 489, 492, 509, 546, 553, 558, 564, 583, 591, 595, 597, 609, 612, 623, 636, 952, 952, 953, 955, 971, 976, 1009, 1016, 1038, 1040, 1056, 1076, 1097, 1116, 1149, 1156], "q = (0, 1/2, 0)": [47, 47, 63, 63, 85, 85, 90, 90, 112, 112, 122, 122, 134, 134, 140, 140, 149, 149, 162, 162, 182, 182, 204, 204, 207, 207, 226, 226, 234, 234, 257, 257, 263, 263, 286, 286, 310, 310, 341, 341, 357, 357, 428, 428, 435, 435, 489, 489, 500, 500, 552, 552, 559, 559, 598, 598, 601, 601, 612, 612, 627, 627, 949, 949, 960, 960, 997, 997, 1021, 1021, 1042, 1042, 1058, 1058, 1092, 1092, 1112, 1112], "q = (0, 0, 1/2)": [53, 53, 68, 68, 74, 74, 87, 87, 112, 112, 120, 120, 125, 125, 128, 128, 154, 154, 160, 160, 182, 182, 191, 191, 222, 222, 237, 237, 247, 247, 262, 262, 266, 266, 291, 291, 307, 307, 335, 335, 343, 343, 429, 429, 435, 435, 486, 486, 502, 502, 550, 550, 559, 559, 588, 588, 600, 600, 622, 622, 630, 630, 948, 948, 963, 963, 976, 976, 1023, 1023, 1034, 1034, 1058, 1058, 1100, 1100, 1127, 1127], "q = (0, 1/2, 1/2)": [55, 55, 61, 61, 68, 68, 93, 93, 103, 103, 127, 127, 139, 139, 144, 144, 158, 158, 170, 170, 180, 180, 181, 181, 216, 216, 220, 220, 241, 241, 260, 260, 262, 262, 288, 288, 310, 310, 344, 344, 350, 350, 432, 432, 432, 432, 488, 488, 496, 496, 550, 550, 560, 560, 593, 593, 597, 597, 623, 623, 628, 628, 953, 953, 957, 957, 984, 984, 1022, 1022, 1039, 1039, 1052, 1052, 1108, 1108, 1113, 1113], "q = (1/2, 1/2, 0)": [60, 60, 72, 72, 92, 92, 98, 98, 111, 111, 127, 127, 143, 143, 154, 154, 165, 165, 178, 178, 186, 186, 199, 199, 214, 214, 217, 217, 236, 236, 248, 248, 257, 257, 288, 288, 314, 314, 334, 334, 347, 347, 423, 423, 455, 455, 486, 486, 503, 503, 549, 549, 562, 562, 587, 587, 594, 594, 610, 610, 631, 631, 951, 951, 953, 953, 973, 973, 1013, 1013, 1034, 1034, 1068, 1068, 1119, 1119, 1141, 1141], "q = (1/2, 0, 1/2)": [71, 71, 82, 82, 93, 93, 95, 95, 117, 117, 133, 133, 153, 153, 157, 157, 164, 164, 174, 174, 185, 185, 199, 199, 207, 207, 213, 213, 223, 223, 244, 244, 259, 259, 297, 297, 312, 312, 334, 334, 350, 350, 432, 432, 444, 444, 483, 483, 503, 503, 554, 554, 558, 558, 591, 591, 594, 594, 616, 616, 626, 626, 947, 947, 957, 957, 974, 974, 1019, 1019, 1035, 1035, 1064, 1064, 1108, 1108, 1153, 1153], "q = (1/2, 1/2, 1/2)": [74, 74, 86, 86, 93, 93, 98, 98, 112, 112, 129, 129, 139, 139, 158, 158, 162, 162, 181, 181, 185, 185, 201, 201, 207, 207, 215, 215, 227, 227, 256, 256, 256, 256, 289, 289, 310, 310, 333, 333, 348, 348, 434, 434, 441, 441, 491, 491, 500, 500, 555, 555, 559, 559, 586, 586, 593, 593, 622, 622, 622, 622, 946, 946, 957, 957, 976, 976, 1015, 1015, 1035, 1035, 1064, 1064, 1121, 1121, 1140, 1140]}, "dispersion_cm-1": {"(ζ, 0, 0)": {"ζ = 0": [0, 0, 0, 64, 84, 86, 96, 97, 104, 109, 109, 119, 125, 138, 145, 145, 149, 157, 164, 174, 178, 184, 188, 208, 210, 219, 220, 229, 239, 248, 256, 259, 266, 269, 279, 299, 309, 321, 332, 336, 350, 350, 423, 433, 434, 436, 480, 497, 498, 509, 554, 557, 557, 559, 585, 592, 601, 601, 609, 616, 621, 630, 946, 949, 956, 965, 968, 991, 1009, 1021, 1034, 1042, 1058, 1086, 1091, 1092, 1119, 1144], "ζ = 1/4*": [35, 58, 79, 80, 91, 93, 101, 107, 111, 116, 116, 129, 134, 135, 144, 149, 156, 162, 162, 164, 178, 193, 195, 197, 209, 210, 224, 229, 236, 238, 250, 250, 256, 266, 279, 298, 306, 316, 339, 340, 344, 356, 422, 434, 439, 444, 483, 489, 496, 510, 551, 554, 557, 559, 584, 591, 600, 602, 610, 613, 622, 636, 947, 951, 958, 960, 971, 982, 1009, 1026, 1036, 1042, 1067, 1067, 1090, 1104, 1139, 1146], "ζ = 1/2": [36, 47, 81, 83, 86, 98, 111, 113, 117, 120, 121, 131, 136, 140, 150, 156, 157, 164, 177, 178, 179, 187, 188, 198, 206, 214, 221, 223, 238, 242, 244, 245, 246, 268, 285, 307, 311, 312, 327, 339, 346, 356, 415, 431, 453, 455, 481, 489, 492, 509, 546, 553, 558, 564, 583, 591, 595, 597, 609, 612, 623, 636, 952, 952, 953, 955, 971, 976, 1009, 1016, 1038, 1040, 1056, 1076, 1097, 1116, 1149, 1156]}, "(0, ζ, 0)": {"ζ = 0": [0, 0, 0, 70, 84, 86, 92, 97, 105, 106, 115, 119, 122, 138, 145, 149, 157, 159, 165, 171, 175, 188, 201, 203, 208, 210, 219, 229, 240, 245, 248, 259, 263, 266, 279, 299, 308, 310, 331, 336, 350, 369, 423, 432, 434, 436, 480, 498, 498, 508, 550, 554, 557, 562, 592, 598, 601, 602, 609, 613, 621, 632, 949, 949, 951, 965, 990, 1009, 1021, 1023, 1031, 1042, 1043, 1071, 1086, 1092, 1109, 1119], "ζ = 1/4*": [26, 33, 49, 68, 85, 87, 92, 95, 99, 104, 117, 120, 131, 138, 144, 145, 153, 159, 162, 168, 170, 194, 199, 203, 206, 211, 224, 228, 237, 238, 251, 260, 261, 266, 281, 294, 309, 310, 333, 345, 347, 366, 424, 432, 433, 437, 483, 495, 498, 505, 550, 554, 558, 561, 595, 598, 601, 602, 610, 613, 623, 631, 948, 950, 954, 964, 992, 1004, 1020, 1022, 1038, 1042, 1047, 1068, 1088, 1093, 1110, 1116], "ζ = 1/2": [47, 47, 63, 63, 85, 85, 90, 90, 112, 112, 122, 122, 134, 134, 140, 140, 149, 149, 162, 162, 182, 182, 204, 204, 207, 207, 226, 226, 234, 234, 257, 257, 263, 263, 286, 286, 310, 310, 341, 341, 357, 357, 428, 428, 435, 435, 489, 489, 500, 500, 552, 552, 559, 559, 598, 598, 601, 601, 612, 612, 627, 627, 949, 949, 960, 960, 997, 997, 1021, 1021, 1042, 1042, 1058, 1058, 1092, 1092, 1112, 1112]}, "(0, 0, ζ)": {"ζ = 0": [0, 0, 0, 64, 84, 86, 92, 97, 104, 105, 109, 119, 122, 138, 145, 145, 149, 157, 164, 174, 177, 178, 188, 208, 210, 219, 229, 239, 245, 248, 255, 259, 266, 279, 279, 299, 309, 309, 331, 332, 336, 350, 423, 434, 434, 436, 480, 497, 498, 508, 551, 554, 557, 557, 585, 592, 601, 601, 609, 621, 630, 632, 946, 949, 960, 965, 968, 1000, 1009, 1021, 1034, 1042, 1046, 1086, 1091, 1092, 1119, 1127], "ζ = 1/4*": [28, 37, 49, 63, 77, 79, 94, 99, 102, 106, 107, 121, 121, 138, 141, 145, 146, 155, 158, 170, 174, 184, 190, 199, 215, 221, 235, 240, 241, 249, 259, 260, 266, 272, 285, 297, 308, 308, 333, 333, 338, 348, 425, 432, 435, 436, 481, 492, 500, 506, 549, 553, 557, 559, 585, 591, 598, 601, 616, 622, 629, 631, 947, 949, 961, 965, 970, 989, 1015, 1026, 1031, 1039, 1050, 1073, 1091, 1103, 1122, 1128], "ζ = 1/2": [53, 53, 68, 68, 74, 74, 87, 87, 112, 112, 120, 120, 125, 125, 128, 128, 154, 154, 160, 160, 182, 182, 191, 191, 222, 222, 237, 237, 247, 247, 262, 262, 266, 266, 291, 291, 307, 307, 335, 335, 343, 343, 429, 429, 435, 435, 486, 486, 502, 502, 550, 550, 559, 559, 588, 588, 600, 600, 622, 622, 630, 630, 948, 948, 963, 963, 976, 976, 1023, 1023, 1034, 1034, 1058, 1058, 1100, 1100, 1127, 1127]}}, "density_of_states": {"bin_width_cm-1": 100, "percent_of_modes": [9, 21, 16, 8, 9, 11, 6, 0, 0, 8, 9, 4]}, "mean_frequency_cm-1": 453, "mean_frequency_by_element_cm-1": {"Zn": 181, "Mn": 183, "P": 642, "O": 507}, "debye_temperature_of_the_mean_frequency_K": 869, "widest_gap_cm-1": 307, "branch_groups": [{"branches": 42, "range_cm-1": [0, 369], "kinetic_energy_percent": {"O": 49, "Zn": 27, "Mn": 14}}, {"branches": 4, "range_cm-1": [415, 455], "kinetic_energy_percent": {"O": 86}}, {"branches": 4, "range_cm-1": [480, 510], "kinetic_energy_percent": {"O": 93}}, {"branches": 4, "range_cm-1": [546, 564], "kinetic_energy_percent": {"O": 68, "P": 30}}, {"branches": 8, "range_cm-1": [583, 639], "kinetic_energy_percent": {"O": 78, "P": 19}}, {"branches": 16, "range_cm-1": [946, 1166], "kinetic_energy_percent": {"O": 69, "P": 31}}], "zero_point_energy_meV_per_atom": 84.2, "vibrational_free_energy_meV_per_atom": {"50 K": 84, "100 K": 82, "200 K": 73, "298 K": 57, "600 K": -25, "1000 K": -185}, "vibrational_entropy_J_per_K_mol_atoms": {"50 K": 1.5, "100 K": 5.2, "200 K": 12.6, "298 K": 18.7, "600 K": 32.5, "1000 K": 44.2}, "isochoric_heat_capacity_J_per_K_mol_atoms": {"50 K": 3.2, "100 K": 7.8, "200 K": 13.6, "298 K": 17.0, "600 K": 21.9, "1000 K": 23.7}, "isochoric_specific_heat_at_298_K_J_per_g_K": 0.589, "mean_on_site_force_constant_N_per_m": {"Zn": 177, "Mn": 135, "P": 1003, "O": 342}, "rms_displacement_along_one_axis_at_298_K_Å": {"Zn": 0.1, "Mn": 0.092, "P": 0.08, "O": 0.106}, "rms_displacement_along_one_axis_at_0_K_Å": {"Zn": 0.045, "Mn": 0.046, "P": 0.041, "O": 0.06}, "rms_displacement_by_axis_at_298_K_Å": {"Zn": {"a": 0.099, "b": 0.089, "c": 0.096}, "Mn": {"a": 0.091, "b": 0.084, "c": 0.092}, "P": {"a": 0.074, "b": 0.079, "c": 0.084}, "O": {"a": 0.105, "b": 0.101, "c": 0.107}}}, "structure": {"cell": {"a": 5.058, "b": 8.61, "c": 8.758, "beta": 120.45}, "sites": [["Zn", "4e", 0.0442, 0.134, 0.6208], ["Mn", "2a", 0, 0, 0], ["P", "4e", 0.3342, 0.6949, 0.3011], ["O", "4e", 0.1759, 0.6433, 0.7461], ["O", "4e", 0.1804, 0.5835, 0.1396], ["O", "4e", 0.2886, 0.6365, 0.45], ["O", "4e", 0.3231, 0.2038, 0.1392]], "relaxed_in": "r²SCAN+U (U = 1.7 eV on Mn)", "starting_structure": "a guess, made by putting other elements into another crystal's structure, and relaxing or resizing it with learned potentials"}, "ground_state": {"method": "r²SCAN+U", "program": "dft", "energy_above_hull_meV_per_atom": 0, "magnetic_order": "antiferromagnetic"}, "notes_on_the_results": {"notes": ["For the interpolation, each force constant, apart from the dipoles' part, which is summed by Ewald's method, is shared among its pair's periodic images, with weights that fall as the seventh power of their distance, and the shares are then adjusted to meet Born and Huang's conditions of rotational invariance and zero stress. That leaves the modes at the superlattice's own wavevectors as they were calculated.", "The zone's boundary is listed only where a wave doubles the cell. The softest mode there has 43% of its kinetic energy on Zn, 37% on O and 14% on P, and moves the atoms mostly along c. O moves furthest.", "The forces are those of its calculated antiferromagnetic order at 0 K.", "The dispersion's lines are in the reciprocal axes of the conventional cell, and run from Γ up to the wave that doubles the primitive cell. A point with * is interpolated, which is least sure for the lowest branches, and can make a real mode imaginary, or an imaginary one real. At ζ = 0 the longitudinal modes have their shift for that direction."]}, "run_times": {"this_property": ["r²SCAN+U single point, 186 runs (spin-polarised): from 19 s (26 atoms, 64 k-points) to 1.8 min (52 atoms, 32 k-points) on 16 vCPUs, summing to 2.4 h.", "PBEsol+U single point, 2 runs (26 atoms, spin-polarised): 9 s (36 k-points) and 22 s (120 k-points) on 16 vCPUs (AMD EPYC).", "PBEsol+U relaxation (26 atoms, 36 k-points, spin-polarised, 6 steps): 12 s on 16 vCPUs (AMD EPYC).", "PBEsol+U single point with band energies, 2 runs (26 atoms, 120 k-points, spin-polarised): 32 s (bands at 59 k-points) and 48 s (bands at 130 k-points) on 16 vCPUs (AMD EPYC).", "PBEsol+U DFPT permittivity and Born charges with their ground state (26 atoms, 36 k-points, further k-points of its own for the field's response, spin-polarised): 83 s on 16 vCPUs (AMD EPYC).", "phonopy, phonon spectrum and thermal properties from given force constants (26 atoms): 16 s on 4 vCPUs (Intel Xeon).", "phonopy, phonon spectrum and thermal properties from given force constants (26 atoms): 63 s on 1 vCPU (Intel Xeon).", "phonopy, phonon density of states from given force constants (26 atoms): 18 s on 1 vCPU (Intel Xeon).", "phonopy, phonon dispersion from given force constants (26 atoms): 1 s on 1 vCPU (Intel Xeon).", "Together these used 39 vCPU-hours."]}}